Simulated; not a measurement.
{"formula": "ZnSe", "space_group": "F-43m", "property": "the thermal expansion, the Grüneisen parameter, and the volume and bulk modulus when warm", "method": {"name": "quasi-harmonic phonons, starting from the crystal as relaxed in r²SCAN", "program": "The DFT code; the learned potential PET-OMAD; the learned potential PET-MAD; the learned potential PET-OMat", "settings": {"functional": "r2SCAN", "axes": false}, "run_in": "r²SCAN", "by_quantity": ["bulk modulus: r²SCAN, Reuss's bound at 300 K", "Grüneisen parameter, linear thermal expansion: r²SCAN, quasi-harmonic to first order, at 300 K", "heat capacity: r²SCAN, quasi-harmonic to first order, at constant pressure, with the electrons' part, if any, at 300 K", "mean linear thermal expansion: r²SCAN, quasi-harmonic to first order"], "in_general": "Phonons at a few wavevectors are calculated with the crystal pulled and pushed, after relaxing it in the chosen functional. Grüneisen's relation gives the expansion, at the volume of 0 K. Further anharmonicity and magnetic disorder are left out. For 50 simple crystals at 300 K, PBEsol and r²SCAN were typically 5–10% off measurement, and one time in ten a quarter off (Adachi, 2009; Corruccini and Gniewek, 1961; others). The DFT code gives the forces and stresses. Our own scripts take the compliance and the phonons by finite differences, and sum over the modes. Learned potentials, on structures that they relaxed, usually guide the choice of wavevectors and swelling.", "caveats": ["Learned potentials only chose its wavevectors and screened its stability.", "This first-order formula was chosen here over the full quasi-harmonic one because it matched measured expansions better, and this crystal may have been among those compared."]}, "caution": "Some of these results are doubtful; see the notes after them.", "structure": {"cell": {"a": 5.666}, "sites": [["Zn", "4a", 0, 0, 0], ["Se", "4c", 0.25, 0.25, 0.25]], "relaxed_in": "r²SCAN", "starting_structure": "a measured one from the Crystallography Open Database"}, "values": {"mean_linear_thermal_expansion_at_300_K_by_r²SCAN_in_10⁻⁶/K": 7.9, "mean_linear_thermal_expansion_from_300_to_1000_K_by_r²SCAN_in_10⁻⁶/K": 8.4, "mean_Grüneisen_parameter_at_300_K_by_r²SCAN": 0.88, "thermal_pressure_coefficient_at_300_K_by_r²SCAN_in_MPa/K": 1.52, "Reuss_bulk_modulus_at_300_K_by_r²SCAN_in_GPa": "63.3 (and 65.4 at 0 K without vibrations)", "heat_capacity_at_constant_pressure_at_300_K_by_r²SCAN_in_J/(K·mol_of_atoms)": 23.8, "volume_at_300_K_with_vibrations_by_r²SCAN_in_Å³_per_atom": "22.93 (and 22.74 without them)", "mean_linear_thermal_expansion_at_300_K_in_the_full_quasi-harmonic_approximation_by_r²SCAN_in_10⁻⁶/K": 8.2, "share_of_the_positive_part_of_the_expansion_at_300_K_that_modes_with_a_negative_Grüneisen_parameter_cancel_by_r²SCAN_in_%": 14}, "notes_on_the_results": {"notes": ["Thermal expansion, quasi-harmonic to first order, in the DFT code with r²SCAN. The phonons are frozen waves at 6 special wavevectors, in supercells of up to 12 atoms, with the crystal pulled and pushed by up to 0.8%. The wavevectors were chosen by the learned potentials PET-OMAD and PET-MAD, which give 7.0 and 9.2 × 10⁻⁶/K for the mean coefficient, on structures that the potentials relaxed and DFT didn't. In our tests such a set typically missed a denser one's mean coefficient by 1%, and one time in ten by 4%.", "At 300 K the mean linear coefficient is 7.9 × 10⁻⁶/K. The mean coefficient is 4.0 at 100 K, 7.1 at 200 K, 8.2 at 400 K, 8.3 at 500 K, 8.5 at 700 K, 8.5 at 1000 K and 8.5 at 1300 K, and averages 8.4 from 300 to 1000 K. The modes and the stiffness are kept as at 0 K, so a real crystal's coefficient usually rises further when hot.", "At 300 K the coefficient is the mean Grüneisen parameter, 0.88, times the heat capacity, 1.72 J/(K cm³), over three times the bulk modulus, 64.4 GPa by Reuss's bound, all at the volume that zero-point motion gives at 0 K. The first two multiply to the thermal pressure coefficient, by which the pressure rises at fixed volume: 1.52 MPa/K. The full quasi-harmonic approximation, which lets the crystal soften as it swells and here, as a simplification, takes each frequency as a straight line in the strain, gives 8.2 × 10⁻⁶/K, and in insulators tends to overshoot.", "The lowest third of the modes, at 70 cm⁻¹ on average and with 58% of their kinetic energy on Zn, have a Grüneisen parameter of −0.38, and add −1.2 × 10⁻⁶/K to the mean coefficient. For the middle third (175 cm⁻¹, 51% on Zn) those are 1.36 and 4.0, and for the highest (215 cm⁻¹, 59% on Se) 1.75 and 5.0. In our test, a finer set of wavevectors typically moved such a parameter by under 0.1, but by up to 0.4, and a frequency by up to 6%. Modes with a negative Grüneisen parameter cancel 14% of what the rest adds.", "Zero-point motion changes the static crystal's volume by +0.41%, and warming to 300 K by a further +0.43%, which makes 22.93 Å³ per atom. That takes the bulk modulus from the static crystal's 65.4 GPa to 63.3. The heat capacity at 300 K is 23.7 J/(K·mol of atoms) at constant volume, and 23.8 at constant pressure.", "The calculated modes' frequencies follow, in cm⁻¹ at the volume of 0 K, with each one's Grüneisen parameter under an even pressure in brackets. At q = (1/6, 1/6, 1/6), which stands for 7.4% of the zone: 2 × 34 (−0.38), 78 (1.17), 2 × 203 (1.81), 242 (1.17). At L, which stands for 3.7% of the zone: 2 × 56 (−1.27), 173 (0.57), 2 × 205 (1.95), 212 (1.72). At q = (1/2, 1/6, 1/6), which stands for 22.2% of the zone: 60 (−0.57), 68 (−0.01), 124 (1.13), 204 (1.94), 206 (1.92), 232 (1.22). At q = (1/2, 1/2, 1/6), which stands for 22.2% of the zone: 61 (−0.83), 80 (0.01), 150 (0.97), 204 (1.97), 206 (1.75), 222 (1.57). At q = (5/6, 1/6, 1/6), which stands for 22.2% of the zone: 71 (−0.97), 85 (−0.29), 169 (1.23), 204 (1.48), 207 (2.05), 218 (1.74). At q = (5/6, 1/2, 1/6), which stands for 22.2% of the zone: 77 (−0.38), 94 (−0.07), 164 (1.13), 194 (1.47), 208 (2.03), 222 (1.84). Here q is in the reciprocal axes of the conventional cell.", "In DFT the crystal is stable at the wavevectors that were calculated, near the volume that zero-point motion gives it, and hasn't been tested elsewhere. It is stable throughout the zone in the learned potentials PET-OMAD, PET-MAD and PET-OMat, on structures that the potentials relaxed and DFT didn't. Left out are defects, melting and other changes of phase, and any anharmonicity beyond the modes' shift with strain."], "on_the_method": {"caveats": ["The wavevectors were chosen by the learned potentials PET-OMAD and PET-MAD, which give 7.0 and 9.2 × 10⁻⁶/K for the mean coefficient, on structures that the potentials relaxed and DFT didn't. In our tests such a set typically missed a denser one's mean coefficient by 1%, and one time in ten by 4%.", "For the middle third (175 cm⁻¹, 51% on Zn) those are 1.36 and 4.0, and for the highest (215 cm⁻¹, 59% on Se) 1.75 and 5.0. In our test, a finer set of wavevectors typically moved such a parameter by under 0.1, but by up to 0.4, and a frequency by up to 6%."]}}, "run_times": {"this_calculation": ["The learned potential PET-OMAD, relaxation, and quasi-harmonic phonons in supercells (2-atom unit cell): 25 s on 4 vCPUs (AMD EPYC).", "The learned potential PET-MAD, relaxation, and quasi-harmonic phonons in supercells (2-atom unit cell): 24 s on 4 vCPUs (AMD EPYC).", "The learned potential PET-OMat, relaxation, and quasi-harmonic phonons in supercells (2-atom unit cell): 18 s on 4 vCPUs (AMD EPYC).", "r²SCAN single point, 24 runs: from 2 s (2 atoms, 8×8×8 k-mesh) to 2.2 min (12 atoms, 96 k-points) on 4 vCPUs (Intel Xeon), summing to 18 min.", "r²SCAN single point, 20 runs (12 atoms): from 14 s to 73 s (both of those: 100 k-points) on 16 vCPUs (Intel Xeon), summing to 10 min.", "Together these used 4.0 vCPU-hours."]}}